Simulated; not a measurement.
{"material": "amorphous HfSiO₄", "defect": "C in place of Si", "method": "These results are calculated by density functional theory, in the hybrid HSE06 unless a key names another functional. The film is modelled by 6 periodic cells, with no surface, which were chosen from 8 for a low energy, a wide gap and few dangling bonds. First the learned potential PET-MAD-S 1.6 quenched them from the melt at about 70 K/ps, with springs to keep hot anions from pairing. r²SCAN then aged each by keeping whichever of over 100 local disturbances lowered it, and r²SCAN+rVV10 relaxed it to zero stress. Plain r²SCAN then relaxed its atoms once more. Each site is a random Si atom of a cell. The film only relaxes about the defect, and isn't melted or annealed with it, so an impurity that was there during growth may be bonded otherwise. Our plane-wave PAW DFT code relaxed each charge at fixed volume and spin, first in r²SCAN (500 eV) from distorted starts and from the neighbouring charges' structures, and then in HSE06 (450 eV) from the best of those, at Γ. Spin–orbit coupling and zero-point motion are left out. Charged cells have Kumagai and Oba's correction, and vertical levels that of Gake et al., both in our own code, with the film's dielectric constants from perturbation theory in r²SCAN, at Γ in one to three of its cells.", "known_error": "In our tests, mostly on vacancies, H and main-group guests in oxides and nitrides, a site's thermodynamic level in HSE06 moved by 0.05 eV in VASP at the same structures (root mean square), by 0.2 in a cell four times as large, and by 0.2 with 60% more starts, which moved a mean of six sites by 0.1. Most hardly moved, and a few by 1 eV or more. Those starts moved HSE06's vertical levels by 0.4 eV, and formation energies in both HSE06 and r²SCAN by 0.2, apart from two sites in Si₃N₄. Where we compared them, HSE06's gaps of such cells lay from about 1.5 eV under measured ones (SiO₂ and AlN) to about 1 over (Nb₂O₅), so whether a level near an edge is in a real film's gap isn't settled.", "check_against_measurements": "In HSE06, eleven vertical levels in amorphous oxides were 0.9 eV from measured absorption, photoemission and detrapping energies (root mean square), which misses our bar of 0.6, though an absorption also has the attraction that these leave out. The error in a change was 1.2 eV, against 2.1 for predicting none. HSE06's thermodynamic levels in two silicate glasses failed against redox potentials in melts: under 80% of pairs were in order, and changes were worse than predicting none. A melt compensates each charge and these cells don't, and the errors follow the defect's charge, by about 1 eV for each unit.", "definitions": "A level is the Fermi level at which two relaxed charges are equal in energy, whatever barrier lies between them. A vertical level keeps the atoms of its first charge, and has no attraction between electron and hole. Each method's edges are its own highest filled and lowest empty levels of the same cell with nothing added. They can be tail states, and they and the film's own traps can lie on the miscoordinated atoms that a fast quench leaves. U is the level at which a charge gains an electron less that at which it loses one. It is given only at sites where every carrier is on or beside the defect, and the spin on the C changes in both steps with no bond between anions made or broken, so its mean needn't be the difference of the mean levels. A carrier counts as spread if under about half of it lies in a sphere of 15 atoms' volume. So small a cell can't hold a shallow, hydrogen-like state. A state with no unpaired electron is spin-restricted. Each method has its own state of each charge, which is the lowest that it found, except that one with a spread carrier has to be 0.7 eV lower to count, and one with a carrier trapped elsewhere 0.5 eV. Charges that weren't tried can be lower, as the film itself can trap further carriers. A bond is any contact within 0.45 Å of the covalent radii's sum that no third atom bridges at over 80°. Formation energies have the Fermi level at the method's own valence edge, and exchange atoms with graphite and Si. They leave out what the glass itself gained, where undoing the defect shows a gain. If the C held all the change, its formal valence would be the charge plus 4. An atom's spin or share is that in its Voronoi cell.", "charges_tried": ["+1", "0", "−1", "−2"], "site": "6 of 6", "place_angstrom": [3.07, 1.34, 10.81], "bonds_of_the_Si_that_was_there_in_r2scan": "O at 1.58, O at 1.62, O at 1.64, O at 1.66 Å", "the_host_cells_atoms_by_number_of_bonds_in_r2scan": {"Hf": {"5": 3, "6": 12, "7": 3}, "O": {"2": 36, "3": 36}, "Si": {"4": 18}}, "structure_before_relaxing_made_from_the_r2scan_host": {"lattice_angstrom": [[11.503, -0.005, 0.246], [-0.005, 11.708, -0.087], [0.246, -0.087, 11.244]], "positions_angstrom": {"Hf1": [4.73, 9.12, 5.4], "Hf2": [11.22, 11.03, 1.56], "Hf3": [3.26, 10.63, 8.06], "Hf4": [6.1, 2.56, 10.02], "Hf5": [11.15, 4.14, 5.41], "Hf6": [0.31, 0.24, 9.45], "Hf7": [7.0, 9.18, 3.42], "Hf8": [7.96, 3.81, 1.02], "Hf9": [5.01, 0.48, 4.88], "Hf10": [8.44, 10.36, 5.98], "Hf11": [10.75, 2.57, 1.66], "Hf12": [3.76, 6.9, 3.51], "Hf13": [0.2, 5.58, 2.58], "Hf14": [6.19, 4.19, 4.73], "Hf15": [1.15, 3.53, 7.86], "Hf16": [9.31, 4.44, 9.1], "Hf17": [8.78, 1.14, 3.91], "Hf18": [2.84, 3.65, 4.81], "O19": [5.08, 11.12, 8.54], "O20": [7.39, 2.62, 5.31], "O21": [8.07, 10.08, 10.47], "O22": [9.92, 3.2, 11.4], "O23": [4.56, 1.51, 2.3], "O24": [4.51, 2.45, 4.93], "O25": [8.38, 10.76, 4.04], "O26": [1.13, 10.72, 4.95], "O27": [1.14, 11.14, 7.56], "O28": [5.47, 7.88, 3.83], "O29": [8.85, 7.53, 6.06], "O30": [4.18, 7.17, 1.52], "O31": [2.45, 2.82, 10.64], "O32": [10.13, 10.99, 9.15], "O33": [10.37, 10.15, 6.42], "O34": [10.85, 6.95, 7.58], "O35": [1.98, 6.53, 2.33], "O36": [0.61, 4.25, 0.92], "O37": [5.68, 4.45, 6.58], "O38": [0.27, 2.0, 8.65], "O39": [9.81, 2.66, 5.28], "O40": [4.0, 8.75, 7.37], "O41": [4.64, 1.43, 10.72], "O42": [2.02, 6.72, 7.61], "O43": [6.63, 2.12, 0.71], "O44": [2.31, 2.56, 3.18], "O45": [0.53, 8.11, 9.31], "O46": [8.84, 2.58, 2.45], "O47": [6.76, 9.24, 5.72], "O48": [8.51, 5.93, 8.13], "O49": [2.34, 0.88, 1.07], "O50": [6.34, 3.58, 2.67], "O51": [1.36, 5.11, 4.4], "O52": [9.48, 10.23, 1.32], "O53": [10.56, 0.79, 2.93], "O54": [6.78, 1.02, 3.3], "O55": [6.97, 9.44, 1.51], "O56": [10.72, 6.71, 1.57], "O57": [3.85, 10.98, 6.02], "O58": [3.78, 7.14, 5.62], "O59": [7.65, 5.52, 4.67], "O60": [10.01, 5.72, 10.44], "O61": [7.64, 3.94, 10.27], "O62": [2.98, 5.41, 11.24], "O63": [4.44, 6.16, 8.07], "O64": [8.8, 0.68, 6.1], "O65": [1.87, 8.01, 0.22], "O66": [6.29, 0.24, 6.39], "O67": [1.07, 8.8, 6.71], "O68": [2.98, 0.01, 3.55], "O69": [2.47, 0.39, 9.62], "O70": [3.12, 4.03, 7.05], "O71": [11.27, 0.98, 0.4], "O72": [0.74, 10.19, 10.8], "O73": [3.01, 9.03, 3.99], "O74": [6.84, 1.36, 8.74], "O75": [4.89, 3.74, 9.03], "O76": [7.73, 10.74, 7.99], "O77": [4.26, 5.01, 4.05], "O78": [1.16, 2.95, 5.82], "O79": [8.34, 5.67, 1.42], "O80": [8.46, 7.83, 3.58], "O81": [10.28, 5.95, 4.47], "O82": [1.17, 4.69, 9.47], "O83": [10.96, 4.36, 7.49], "O84": [5.42, 10.47, 3.91], "O85": [8.8, 7.98, 0.19], "O86": [8.98, 8.61, 8.41], "O87": [11.08, 3.72, 3.33], "O88": [8.7, 2.96, 7.78], "O89": [1.09, 10.15, 2.43], "O90": [2.82, 9.36, 9.46], "Si91": [2.98, 1.28, 2.51], "Si92": [8.6, 2.3, 6.36], "Si93": [3.53, 7.18, 7.22], "Si94": [1.56, 8.88, 10.3], "Si95": [0.46, 10.25, 6.33], "Si96": [6.07, 2.03, 2.23], "Si97": [6.41, 0.03, 7.99], "Si98": [2.75, 6.85, 0.89], "Si99": [9.26, 7.24, 7.6], "Si100": [0.71, 7.64, 7.78], "Si101": [1.84, 4.31, 10.87], "Si102": [9.43, 6.55, 0.59], "Si103": [4.55, 4.57, 7.71], "Si104": [8.79, 6.67, 4.64], "Si105": [8.82, 10.08, 9.07], "Si106": [8.27, 9.43, 0.6], "Si107": [2.06, 10.32, 3.7], "C108": [3.07, 1.34, 10.81]}}, "gap_in_hse06_ev": 5.85, "gap_in_r2scan_ev": 4.68, "levels": [{"charges": "+1/0", "above_valence_edge_in_hse06_ev": 0.68, "below_conduction_edge_in_hse06_ev": 5.17, "above_valence_edge_in_r2scan_ev": -0.03, "notes_on_hse06": ["Here a carrier lies mainly on the film's atoms beyond the defect's first neighbours at charge +1, in a trap that the film has anyway or that the defect made."]}, {"charges": "0/−1", "above_valence_edge_in_hse06_ev": 4.87, "below_conduction_edge_in_hse06_ev": 0.99, "above_valence_edge_in_r2scan_ev": 4.04, "notes_on_hse06": ["Here a carrier lies mainly on the film's atoms beyond the defect's first neighbours at charge −1, in a trap that the film has anyway or that the defect made."]}, {"charges": "−1/−2", "above_valence_edge_in_hse06_ev": 3.38, "below_conduction_edge_in_hse06_ev": 2.47, "above_valence_edge_in_r2scan_ev": 2.58, "notes_on_hse06": ["Here a carrier lies mainly on the film's atoms beyond the defect's first neighbours at charge −1, in a trap that the film has anyway or that the defect made."]}, {"charges": "0/−2", "above_valence_edge_in_hse06_ev": 4.12, "below_conduction_edge_in_hse06_ev": 1.73, "above_valence_edge_in_r2scan_ev": 3.31}], "states_in_hse06": [{"charge": "+1", "unpaired_electrons": 1, "carriers": "some trapped elsewhere in the film", "lowest_of_the_charges_tried_at_fermi_levels": "below 0.68 eV", "formation_energy_in_r2scan_ev": 4.71, "correction_included_in_hse06_ev": 0.17, "bonds_of_the_added_C": "O at 1.15, O at 1.16 Å", "atoms_with_most_spin": [{"atom": "O47", "spin": 0.64, "from_the_added_atom_angstrom": 7.2, "bonds": "Hf at 2.15, Hf at 2.19, Hf at 2.25 Å"}, {"atom": "O84", "spin": 0.37, "from_the_added_atom_angstrom": 6.7, "bonds": "Hf at 2.04, Hf at 2.13, Hf at 2.16 Å"}], "unpaired_electrons_tried_in_either_method": [1], "starts": {"HSE06": 3, "r²SCAN": 12}, "largest_force_ev_per_angstrom": 0.022, "relaxed_positions_of_atoms_that_moved_over_0.15_angstrom": {"Hf1": [4.49, 9.1, 5.41], "Hf2": [11.27, 11.21, 1.56], "Hf3": [2.96, 11.14, 7.93], "Hf4": [6.81, 2.58, 9.42], "Hf5": [11.27, 4.17, 5.86], "Hf6": [-0.08, 0.35, 9.41], "Hf7": [7.04, 8.9, 3.51], "Hf10": [8.37, 10.62, 5.93], "Hf11": [10.95, 2.55, 1.9], "Hf13": [0.22, 5.53, 3.0], "Hf14": [6.14, 4.14, 4.48], "Hf15": [1.48, 2.98, 8.06], "Hf16": [10.34, 4.1, 9.61], "Hf17": [8.43, 1.03, 3.58], "Hf18": [2.91, 3.68, 5.01], "O19": [4.84, 11.3, 8.4], "O20": [7.42, 2.5, 4.85], "O21": [8.06, 9.78, 10.54], "O22": [10.26, 3.46, 11.63], "O23": [4.12, 1.7, 1.74], "O25": [8.15, 10.72, 3.96], "O27": [0.75, 11.16, 7.5], "O29": [8.56, 6.64, 6.62], "O30": [3.96, 7.22, 1.51], "O31": [6.22, 5.13, 11.3], "O32": [9.85, 10.96, 9.06], "O33": [10.23, 10.08, 6.24], "O35": [1.78, 6.83, 2.46], "O36": [0.72, 4.37, 1.29], "O37": [5.64, 4.43, 6.36], "O38": [-0.43, 2.18, 8.73], "O39": [9.56, 3.32, 6.16], "O41": [4.15, 4.26, 11.82], "O42": [2.1, 6.8, 7.75], "O43": [6.38, 2.31, 0.36], "O44": [2.4, 2.72, 3.42], "O45": [0.64, 8.3, 9.26], "O46": [8.8, 2.55, 2.29], "O47": [6.62, 9.34, 5.68], "O48": [9.26, 5.68, 8.98], "O49": [1.32, 1.23, 1.67], "O50": [6.18, 3.53, 2.45], "O51": [1.47, 5.15, 4.66], "O53": [10.35, 0.77, 2.99], "O54": [6.4, 0.97, 2.87], "O55": [7.33, 8.85, 1.61], "O56": [10.61, 6.7, 2.13], "O58": [3.63, 7.12, 5.61], "O59": [7.66, 5.37, 4.45], "O60": [11.14, 5.74, 10.94], "O61": [8.41, 3.47, 10.1], "O62": [2.28, 6.05, 11.12], "O64": [8.92, 0.85, 5.75], "O65": [1.89, 8.6, 0.31], "O66": [6.43, 0.2, 6.48], "O69": [2.12, 1.14, 8.74], "O70": [3.24, 3.88, 7.22], "O71": [10.86, 1.06, 0.32], "O72": [0.66, 10.49, 10.67], "O74": [6.97, 0.66, 9.28], "O75": [5.23, 3.67, 8.93], "O76": [7.55, 10.31, 7.94], "O78": [1.27, 2.81, 6.01], "O79": [8.48, 5.64, 1.03], "O80": [8.52, 7.83, 4.28], "O81": [10.32, 5.86, 4.84], "O82": [1.19, 3.96, 9.87], "O83": [11.51, 4.38, 7.86], "O84": [5.56, 10.37, 4.07], "O85": [9.38, 7.96, 0.14], "O86": [9.05, 8.37, 8.54], "O87": [11.08, 3.62, 3.68], "O88": [7.55, 2.54, 7.57], "O90": [2.73, 9.86, 9.35], "Si91": [2.69, 1.45, 2.51], "Si92": [8.33, 2.34, 6.22], "Si94": [1.57, 9.23, 10.22], "Si95": [0.31, 10.25, 6.23], "Si96": [5.7, 2.07, 1.84], "Si97": [6.36, -0.21, 8.1], "Si98": [2.45, 7.25, 0.98], "Si99": [9.41, 6.9, 7.97], "Si101": [1.09, 4.99, 11.08], "Si102": [9.78, 6.55, 0.78], "Si103": [4.71, 4.51, 7.66], "Si104": [8.77, 6.42, 5.02], "Si105": [8.7, 9.84, 9.09], "Si106": [8.53, 9.25, 0.63], "C108": [5.16, 4.72, 11.56]}}, {"charge": "0", "unpaired_electrons": 0, "lowest_of_the_charges_tried_at_fermi_levels": "above 0.68 eV and below 4.12 eV", "formation_energy_in_r2scan_ev": 4.68, "bonds_of_the_added_C": "O at 1.15, O at 1.16 Å", "unpaired_electrons_tried_in_either_method": [0], "starts": {"HSE06": 1, "r²SCAN": 13}, "largest_force_ev_per_angstrom": 0.024, "relaxed_positions_of_atoms_that_moved_over_0.15_angstrom": {"Hf2": [11.3, 11.19, 1.56], "Hf3": [2.96, 11.05, 7.88], "Hf4": [6.8, 2.62, 9.38], "Hf5": [11.27, 4.14, 5.85], "Hf6": [-0.05, 0.33, 9.39], "Hf7": [7.04, 8.95, 3.51], "Hf8": [8.03, 3.73, 0.89], "Hf10": [8.27, 10.51, 5.93], "Hf11": [10.95, 2.53, 1.88], "Hf13": [0.23, 5.5, 2.99], "Hf14": [6.13, 4.14, 4.46], "Hf15": [1.5, 2.94, 8.04], "Hf16": [10.34, 4.1, 9.58], "Hf17": [8.44, 1.02, 3.59], "Hf18": [2.95, 3.69, 4.99], "O19": [4.82, 11.29, 8.41], "O20": [7.44, 2.52, 4.82], "O21": [8.09, 9.77, 10.55], "O22": [10.28, 3.44, 11.6], "O23": [4.14, 1.69, 1.76], "O24": [4.63, 2.43, 4.83], "O25": [8.13, 10.73, 3.94], "O27": [0.73, 11.15, 7.47], "O29": [8.58, 6.66, 6.57], "O30": [3.95, 7.23, 1.5], "O31": [6.21, 5.17, 11.28], "O32": [9.87, 10.95, 9.07], "O33": [10.18, 10.05, 6.23], "O35": [1.78, 6.81, 2.46], "O36": [0.72, 4.35, 1.28], "O37": [5.61, 4.46, 6.34], "O38": [-0.42, 2.17, 8.72], "O39": [9.59, 3.26, 6.18], "O41": [4.16, 4.27, 11.84], "O42": [2.11, 6.83, 7.72], "O43": [6.38, 2.34, 0.33], "O44": [2.39, 2.74, 3.4], "O45": [0.62, 8.28, 9.25], "O46": [8.82, 2.54, 2.28], "O48": [9.26, 5.67, 8.93], "O49": [1.34, 1.22, 1.66], "O50": [6.19, 3.55, 2.43], "O51": [1.47, 5.15, 4.66], "O53": [10.36, 0.75, 2.98], "O54": [6.46, 1.0, 2.81], "O55": [7.35, 8.84, 1.6], "O56": [10.64, 6.66, 2.1], "O59": [7.66, 5.36, 4.44], "O60": [11.14, 5.72, 10.92], "O61": [8.41, 3.46, 10.07], "O62": [2.29, 6.03, 11.12], "O64": [8.87, 0.81, 5.74], "O65": [1.85, 8.57, 0.31], "O66": [6.4, 0.13, 6.46], "O69": [2.12, 1.1, 8.7], "O70": [3.23, 3.91, 7.22], "O71": [10.88, 1.04, 0.32], "O72": [0.66, 10.48, 10.66], "O74": [6.91, 0.7, 9.26], "O75": [5.22, 3.72, 8.92], "O76": [7.54, 10.34, 7.99], "O78": [1.29, 2.79, 6.0], "O79": [8.5, 5.62, 1.0], "O80": [8.55, 7.8, 4.16], "O81": [10.32, 5.83, 4.81], "O82": [1.22, 3.94, 9.85], "O83": [11.52, 4.36, 7.84], "O85": [9.4, 7.94, 0.12], "O86": [9.05, 8.37, 8.52], "O87": [11.1, 3.6, 3.67], "O88": [7.52, 2.55, 7.54], "O90": [2.72, 9.82, 9.35], "Si91": [2.69, 1.45, 2.51], "Si92": [8.33, 2.31, 6.2], "Si94": [1.55, 9.2, 10.22], "Si95": [0.26, 10.23, 6.21], "Si96": [5.72, 2.08, 1.82], "Si97": [6.33, -0.21, 8.09], "Si98": [2.44, 7.24, 0.98], "Si99": [9.41, 6.9, 7.93], "Si101": [1.1, 4.97, 11.06], "Si102": [9.8, 6.53, 0.76], "Si103": [4.69, 4.56, 7.65], "Si104": [8.77, 6.43, 4.97], "Si105": [8.71, 9.84, 9.09], "Si106": [8.55, 9.23, 0.63], "C108": [5.17, 4.75, 11.56]}}, {"charge": "−1", "unpaired_electrons": 1, "carriers": "some trapped elsewhere in the film", "formation_energy_in_r2scan_ev": 8.72, "correction_included_in_hse06_ev": 0.12, "bonds_of_the_added_C": "O at 1.15, O at 1.16 Å", "atoms_with_most_spin": [{"atom": "Hf9", "spin": 0.36, "from_the_added_atom_angstrom": 6.3, "bonds": "O at 1.98, O at 2.08, O at 2.15, O at 2.15, O at 2.33, O at 2.72 Å"}, {"atom": "Hf17", "spin": 0.2, "from_the_added_atom_angstrom": 6.2, "bonds": "O at 2.07, O at 2.08, O at 2.09, O at 2.13, O at 2.18, O at 2.24 Å"}], "unpaired_electrons_tried_in_either_method": [1], "starts": {"HSE06": 2, "r²SCAN": 15}, "largest_force_ev_per_angstrom": 0.022, "relaxed_positions_of_atoms_that_moved_over_0.15_angstrom": {"Hf3": [3.1, 11.06, 7.81], "Hf4": [6.81, 2.6, 9.36], "Hf5": [11.28, 4.1, 5.83], "Hf6": [-0.18, 0.21, 9.45], "Hf7": [7.09, 8.92, 3.53], "Hf8": [8.03, 3.66, 0.89], "Hf9": [5.41, 0.52, 4.82], "Hf10": [8.23, 10.6, 5.91], "Hf11": [10.94, 2.45, 1.91], "Hf13": [0.25, 5.45, 2.97], "Hf14": [6.09, 4.14, 4.43], "Hf15": [1.57, 2.9, 8.0], "Hf16": [10.38, 4.0, 9.58], "Hf17": [8.35, 0.93, 3.59], "Hf18": [2.94, 3.64, 4.94], "O19": [4.9, 11.22, 8.55], "O20": [7.32, 2.47, 4.85], "O21": [8.01, 9.61, 10.55], "O22": [10.29, 3.37, 11.61], "O23": [4.08, 1.69, 1.69], "O24": [4.64, 2.45, 4.79], "O25": [8.32, 10.59, 3.88], "O27": [0.74, 11.16, 7.57], "O29": [8.61, 6.54, 6.56], "O30": [3.95, 7.22, 1.48], "O31": [6.21, 5.21, 11.22], "O32": [9.8, 10.81, 9.13], "O33": [10.16, 10.16, 6.31], "O34": [11.01, 6.89, 7.55], "O35": [1.78, 6.8, 2.45], "O36": [0.75, 4.3, 1.26], "O37": [5.64, 4.5, 6.32], "O38": [-0.33, 2.07, 8.74], "O39": [9.53, 3.34, 6.07], "O41": [4.17, 4.27, 11.77], "O42": [2.13, 6.87, 7.72], "O43": [6.34, 2.34, 0.3], "O44": [2.36, 2.7, 3.35], "O45": [0.62, 8.28, 9.27], "O46": [8.79, 2.49, 2.3], "O48": [9.27, 5.55, 8.93], "O49": [1.28, 1.19, 1.6], "O50": [6.16, 3.54, 2.39], "O51": [1.46, 5.11, 4.64], "O53": [10.34, 0.69, 2.98], "O54": [6.39, 1.0, 2.76], "O55": [7.35, 8.71, 1.62], "O56": [10.64, 6.61, 2.08], "O57": [4.0, 11.12, 5.93], "O59": [7.69, 5.28, 4.41], "O60": [11.15, 5.65, 10.9], "O61": [8.44, 3.38, 10.07], "O62": [2.27, 6.02, 11.1], "O64": [8.93, 0.87, 5.7], "O65": [1.89, 8.58, 0.29], "O66": [6.52, 0.16, 6.63], "O67": [0.96, 8.87, 6.62], "O68": [2.92, 0.06, 3.4], "O69": [2.44, 1.18, 8.47], "O70": [3.24, 3.95, 7.16], "O71": [10.75, 0.95, 0.33], "O72": [0.69, 10.48, 10.68], "O74": [7.02, 0.68, 9.32], "O75": [5.25, 3.73, 8.87], "O76": [7.52, 10.21, 8.03], "O78": [1.31, 2.76, 5.96], "O79": [8.5, 5.55, 1.0], "O80": [8.55, 7.72, 4.17], "O81": [10.36, 5.8, 4.78], "O82": [1.25, 3.9, 9.83], "O83": [11.5, 4.28, 7.82], "O85": [9.38, 7.84, 0.09], "O86": [9.04, 8.24, 8.53], "O87": [11.1, 3.55, 3.65], "O88": [7.57, 2.56, 7.54], "O90": [2.73, 9.84, 9.31], "Si91": [2.64, 1.4, 2.47], "Si92": [8.32, 2.33, 6.17], "Si94": [1.59, 9.21, 10.2], "Si95": [0.25, 10.29, 6.27], "Si96": [5.65, 2.09, 1.78], "Si97": [6.4, -0.27, 8.21], "Si98": [2.44, 7.23, 0.97], "Si99": [9.43, 6.79, 7.93], "Si101": [1.11, 4.92, 11.05], "Si102": [9.8, 6.45, 0.74], "Si103": [4.71, 4.58, 7.61], "Si104": [8.79, 6.34, 4.95], "Si105": [8.66, 9.68, 9.1], "Si106": [8.51, 9.11, 0.62], "C108": [5.17, 4.77, 11.5]}}, {"charge": "−2", "unpaired_electrons": 0, "carriers": "on or beside the defect", "lowest_of_the_charges_tried_at_fermi_levels": "above 4.12 eV", "formation_energy_in_r2scan_ev": 11.29, "correction_included_in_hse06_ev": 0.48, "bonds_of_the_added_C": "O at 1.24, O at 1.32, Si at 2.02 Å", "unpaired_electrons_tried_in_either_method": [0, 2], "starts": {"HSE06": 1, "r²SCAN": 23}, "largest_force_ev_per_angstrom": 0.033, "relaxed_positions_of_atoms_that_moved_over_0.15_angstrom": {"Hf3": [3.0, 11.05, 7.81], "Hf5": [11.32, 4.06, 5.58], "Hf6": [0.02, 0.31, 9.34], "Hf7": [7.06, 9.06, 3.48], "Hf9": [4.87, 0.48, 4.56], "Hf10": [8.25, 10.45, 6.02], "Hf11": [10.89, 2.46, 1.73], "Hf13": [0.27, 5.48, 2.69], "Hf15": [1.36, 2.97, 7.95], "Hf16": [9.73, 4.08, 9.28], "Hf18": [2.97, 3.67, 4.88], "O19": [4.84, 11.5, 8.37], "O21": [8.06, 9.92, 10.55], "O23": [4.54, 1.33, 2.49], "O24": [4.67, 2.49, 4.99], "O26": [1.0, 10.66, 4.86], "O27": [0.79, 10.94, 7.45], "O29": [8.75, 7.03, 6.3], "O31": [3.49, 3.42, 11.61], "O32": [9.89, 10.96, 9.03], "O33": [10.16, 9.99, 6.24], "O34": [10.83, 6.92, 7.84], "O35": [1.91, 6.7, 2.33], "O36": [0.79, 4.18, 1.01], "O38": [-0.37, 2.17, 8.79], "O40": [3.83, 8.87, 7.31], "O41": [4.39, 1.56, 10.97], "O44": [2.54, 2.73, 3.23], "O45": [0.78, 8.35, 9.19], "O48": [8.7, 5.69, 8.56], "O49": [1.23, 1.11, 1.69], "O52": [9.62, 10.1, 1.29], "O53": [10.39, 0.69, 2.95], "O55": [7.2, 9.07, 1.56], "O56": [10.7, 6.52, 1.7], "O57": [3.75, 11.07, 5.84], "O59": [7.71, 5.39, 4.51], "O60": [10.46, 5.55, 10.47], "O61": [7.76, 3.67, 10.28], "O62": [2.72, 5.82, 11.11], "O65": [2.01, 8.42, 0.17], "O66": [6.29, 0.13, 6.24], "O67": [0.87, 8.63, 6.45], "O68": [2.88, 0.05, 3.42], "O69": [2.04, 1.08, 8.54], "O71": [10.86, 0.94, 0.25], "O72": [0.75, 10.44, 10.67], "O75": [5.02, 3.86, 9.05], "O76": [7.47, 10.66, 8.07], "O78": [1.33, 2.79, 5.85], "O79": [8.33, 5.62, 1.18], "O80": [8.57, 7.8, 3.86], "O81": [10.36, 5.82, 4.59], "O82": [1.77, 3.86, 9.67], "O83": [11.27, 4.24, 7.61], "O85": [9.09, 7.87, 0.05], "O86": [8.8, 8.51, 8.41], "O87": [11.22, 3.62, 3.41], "O90": [2.87, 9.96, 9.42], "Si91": [2.73, 1.44, 2.29], "Si94": [1.7, 9.22, 10.19], "Si95": [0.25, 10.1, 6.17], "Si97": [6.27, 0.1, 7.86], "Si98": [2.66, 7.14, 0.9], "Si99": [9.21, 7.01, 7.84], "Si101": [2.16, 4.32, 11.12], "Si102": [9.61, 6.4, 0.51], "Si104": [8.85, 6.5, 4.77], "Si105": [8.63, 9.98, 9.07], "Si106": [8.46, 9.25, 0.6], "C108": [3.63, 2.11, 11.78]}}]}